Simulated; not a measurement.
{"fragment": "Rh(acac)(CO)2", "formula": "RhC7H7O4", "covered_by": "O*, 12 in the cell, or 7.6 a nm²", "abbreviations": {"acac": "acetylacetonate, C5H7O2"}, "face": "Rh(111)", "about": "Part of a network of reactions for the thermal atomic layer deposition of Rh on itself. The slab was cut from the crystal at rev-vdW-DF2's lattice (a = 3.811 Å), and is 6.6 Å thick, with its lowest 50% of atoms held. In rev-vdW-DF2's tests of this slab with Cl, CO and an adatom, a finer k-mesh than the energies' moved an energy of adsorption by up to 0.01 eV (0.6%), a wider cell (where the site was the same) by 0.04 eV (2.1%), and more held layers by 0.06 eV (3.0%), where the percentages are of those energies' mean size. The clean slab has no moment in rev-vdW-DF2, but r²SCAN+rVV10 has a magnetic state that is 3 meV an atom lower, which isn't used.", "method": "Plane-wave PAW DFT in our DFT code. rev-vdW-DF2 made the structures and vibrations, from starts that learned potentials proposed, and r²SCAN+rVV10, optB88-vdW and RPBE are single points on those structures. optB88-vdW is close kin to rev-vdW-DF2, so their agreement shows little. RPBE has no dispersion, so it binds large fragments too weakly, to the slab and to each other. A star marks what is adsorbed. Energies are electronic, with no zero-point energy unless they say so. PET-MAD ran with D3 dispersion. The slab is Rh100, with its lowest 50 atoms held, in a cell of 1.57 nm² by 25 Å, with a dipole correction. Its k-mesh is 2×2 shifted for structures and 3×3 for energies, which are extrapolated from a Gaussian smearing of 0.2 eV. Each energy had a search for lower electronic states. rev-vdW-DF2's also tested for a magnet, and the other methods have spin only where it found one. In a bond or a structure the slab's atoms are marked (s) and the layer's (l), and z is from the slab's highest atom under the layer alone. Atoms count as bonded within 1.22 times the sum of their covalent radii plus 0.1 Å, and hollows of different stacking aren't told apart. Wavenumbers are with the slab held still, so by the reduced mass the stretch of a bond to one of its atoms is too low, by up to about half where that atom is much the lighter. The layer is held still too, so the stretch of a heavy atom's bond to one of its light atoms can be several times too low. The layer's copies are spectators, and whatever the equation names is added to them. Every structure has that same count, which stay whole on the slab but are arranged anew, and its energy is taken against the layer alone, as its own search arranged it, which needn't be the lowest way. What is added can squeeze the spectators into the rest of a small cell, which can cost more than on a wide face at this coverage. Only a metal atom that is added, bare or in a complex, may bond to spectators, and not if one of its ligands is their like. Any other bond to one counts as another species, and so as another step. Whether such a layer would form, or last at a process's temperature, isn't tested here.", "the_layer_alone_in_rev-vdW-DF2": {"copies_by_their_bonds": {"O to 3 Rh": 12}}, "known_errors": ["Against 9 binding energies of H, O and small molecules on Ru, Rh and Ir, derived from measurements, the mean absolute error was 0.33 eV (29% of the mean size) in rev-vdW-DF2, 0.49 (43%) in r²SCAN+rVV10, 0.33 (29%) in optB88-vdW and 0.29 (25%) in RPBE. In rev-vdW-DF2, all of them were too strong. RPBE's error is mostly that of NH₃ and two alkanes, which it binds too weakly or not at all. In rev-vdW-DF2, 7 differences between them of over 0.2 eV (0.61 on average) were 25% off, and 100% had the right sign. So rev-vdW-DF2 missed our pass mark (0.2 eV and 25%, with differences under 50% off and 85% right in sign). Trends between faces are barely tested. No measured case had a halogen, a precursor or a large ligand, or was on Mo or a compound.", "In all 26 whole reactions that were checked against tabulated enthalpies (of metal halides, carbonyls and RuO₄), all four methods put the way from the gaseous precursor to the film too far uphill, by a mean 1.6 to 1.9 eV a molecule (47% to 57% of the mean size). Their spread doesn't show this error, and how it's shared among the steps is unknown.", "That check is of clean faces. Among spectators only two values were checked, water's binding among O on Ru and CO's barrier to burning among O on Rh (with 0.44 of a layer, against the measured 0.5), and the mean absolute error was 0.18 eV (20% of the mean size) in rev-vdW-DF2, 0.33 (37%) in r²SCAN+rVV10, 0.18 (21%) in optB88-vdW and 0.27 (30%) in RPBE. These are too few for a pass.", "A lower arrangement may exist. A fragment that is no step's reactant has seldom had such a start.", "Of 161 random states and tops on covered faces, a search twice as long from another seed found one lower by over 0.1 eV for 29 (18%), by 1.12 eV at most, and only a higher one for 25. It found one for 1 of the 2 that had none.", "In 14 random cases with no spin in the narrower cells, VASP's r²SCAN+rVV10 gave the saddles' heights over their two ends within 0.008 eV of this program's on average (1.0% of their mean size), and 0.04 eV at worst."], "search": "The learned potential PET-MAD relaxed 56 starts, and then 48 changes to the lowest. The starts brought the free molecule down onto the layer or into a hole in it, or took its poses from the clean face, so a lower form may lie behind a barrier. Another learned potential relaxed the lowest again. DFT relaxed 6 of the proposed structures.", "reaction": "Rh(acac)(CO)2(g) → Rh(acac)(CO)2*", "its_energy_eV": {"covered": {"rev-vdW-DF2": -1.5, "r²SCAN+rVV10": -2.17, "optB88-vdW": -1.57, "RPBE": 1.29, "range": "3.46 eV, 212% of their mean size (0.67 eV without RPBE)", "signs": "differ, but only by RPBE's"}, "clean": {"rev-vdW-DF2": -3.27, "r²SCAN+rVV10": -3.95, "optB88-vdW": -3.27, "RPBE": -0.67}}, "rise_from_the_clean_face_eV": {"rev-vdW-DF2": 1.78, "r²SCAN+rVV10": 1.77, "optB88-vdW": 1.7, "RPBE": 1.97, "range": "0.27 eV, 15% of their mean size (0.08 eV without RPBE)", "signs": "agree"}, "entrance": "PET-MAD pressed the molecule through the layer onto the slab and lifted it off in several ways, and DFT relaxed only the highest point of the lowest one or two, with the height of its centre held and springs that keep its bonds from stretching far, which can raise it. A point whose layer then moved by over 0.8 Å is passed over, so the easiest way in may be lower. It lay 3.2 Å from the slab, and at -0.68 eV against the free molecule in rev-vdW-DF2. So no clear barrier over the gas was seen, but the potential may hide one further in.", "in_rev-vdW-DF2": {"bonded": "Rh to 3 Rh; C to 1 Rh (×3)", "bonded_on_the_clean_face": "Rh to 3 Rh; C to 1 Rh (×4); O to 1 Rh", "bonds_to_the_slab_Å": {"Rh1–Rh(s)": [2.53, 2.69, 2.86], "C8–Rh(s)": [2.23], "C16–Rh(s)": [1.97], "C18–Rh(s)": [2.0]}, "own_bonds_Å": {"C2–C6": 1.5, "Rh1–O7": 2.13, "C6–O7": 1.27, "C6–C8": 1.46, "C8–C10": 1.47, "C10–C11": 1.5, "Rh1–O15": 2.1, "C10–O15": 1.26, "Rh1–C16": 2.0, "C16–O17": 1.17, "Rh1–C18": 2.02, "C18–O19": 1.17}, "bader_charge_e": 0.05, "bader_charges_e": {"Rh1": 0.64, "C2": 0.01, "C6": 0.8, "O7": -1.08, "C8": -0.13, "C10": 0.83, "C11": 0.01, "O15": -1.07, "C16": 0.87, "O17": -1.05, "C18": 0.86, "O19": -1.04}, "work_function_eV": {"the_layer_alone": 6.37, "with_it": 5.53}, "wavenumbers_cm-1": "55 62 71 85 98 110 134 148 157 166 180 196 218 225 230 241 248 290 367 383 393 397 440 448 469 495 520 567 616 667 848 897 953 976 984 998 1007 1158 1200 1327 1338 1344 1392 1396 1415 1419 1470 1512 1836 1854 2930 2936 3001 3013 3024 3066 3070", "to_the_nearest_spectators_Å": ["H9–O(l) 2.39", "C10–O(l) 2.88", "C2–O(l) 2.93"], "structure_Å": "Rh1 0.00 0.00 2.04; C2 -4.02 -1.23 3.37; H3 -3.98 -0.93 4.43; H4 -5.01 -0.96 2.98; H5 -3.86 -2.31 3.31; C6 -2.92 -0.48 2.68; O7 -1.78 -1.02 2.63; C8 -3.18 0.89 2.25; H9 -4.21 1.22 2.46; C10 -2.20 1.87 2.76; C11 -2.75 3.15 3.34; H12 -3.08 2.93 4.37; H13 -3.62 3.51 2.78; H14 -1.97 3.91 3.38; O15 -0.97 1.65 2.90; C16 0.91 -1.78 1.93; O17 1.32 -2.44 2.82; C18 1.80 0.93 2.04; O19 2.41 1.34 2.95; Rh(s) 0.65 -1.62 -0.01; Rh(s) -0.74 0.76 -0.26; Rh(s) 1.92 0.73 0.05; Rh(s) -3.34 0.74 0.03; O(l) -5.89 2.32 1.18; O(l) -0.85 3.82 1.13; O(l) -4.76 -3.02 1.18"}, "run_times": ["a search for a fragment's layers with the learned potential PET-MAD (133 atoms): 1,316 s on 16 vCPUs (AMD EPYC).", "anneals by molecular dynamics, and relaxations with a learned potential, and not DFT (112 atoms): 91 s on one shared H100.", "relaxations with a learned potential, and not DFT, 2 runs (112 to 131 atoms): 1 to 2 s each on one shared H100.", "rev-vdW-DF2 relaxation of a slab in our DFT code, 11 runs (112 to 131 atoms): 83 to 1,467 s each on 16 vCPUs (AMD EPYC, Intel Xeon).", "rev-vdW-DF2 single point on a slab in our DFT code, with a search for lower electronic states, 7 runs (112 to 131 atoms): 50 to 1,397 s each on 16 vCPUs (AMD EPYC, Intel Xeon).", "a search for a fragment's poses with the learned potential PET-MAD (119 atoms): 940 s on 16 vCPUs (AMD EPYC).", "a search for a fragment's poses among spectators with the learned potential PET-MAD, 2 runs (131 atoms): 1,282 to 1,305 s each on 16 vCPUs (AMD EPYC).", "r²SCAN+rVV10 single point on a slab in our DFT code, with a search for lower electronic states, 4 runs (112 to 131 atoms): 305 to 648 s each on 16 vCPUs (AMD EPYC).", "optB88-vdW single point on a slab in our DFT code, with a search for lower electronic states, 4 runs (112 to 131 atoms): 104 to 155 s each on 16 vCPUs (AMD EPYC).", "RPBE single point on a slab in our DFT code, with a search for lower electronic states, 4 runs (112 to 131 atoms): 96 to 144 s each on 16 vCPUs (AMD EPYC).", "rev-vdW-DF2 force constants of an adsorbate by finite differences in our DFT code, 4 runs (131 atoms): 1,064 to 1,121 s each on 16 vCPUs (AMD EPYC).", "rev-vdW-DF2 relaxation with a molecule's height held in our DFT code, with the learned potential PET-MAD choosing the steps, 2 runs (131 atoms): 755 to 1,148 s each on 16 vCPUs (AMD EPYC)."]}